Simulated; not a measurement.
{"formula": "BaRuO5", "space_group": "R-3c", "property": "relaxed structure and formation energy", "method": {"name": "r²SCAN", "program": "dft", "known_error": "On oxides and halides in our tests, it missed measured formation enthalpies by 0.07 eV per atom and volumes by 1% on average. Its competing phases and elements may have used any of our builds. Put on one zero, their energies agreed within 0.13 meV per atom in nine of ten, but about one magnetic run in fifty ended in another state."}, "notes": ["A learned potential took the relaxation's first steps, and DFT finished it. No distortion of lower symmetry was looked for, except any that an order of spins or orbitals brings, so the crystal may be unstable against one.", "The hull is built from a list of measured and predicted phases of these elements, in the same method. Most of those were relaxed by a learned potential and then loosely by DFT, which in a few left the potential's cell as it was.", "In our tests the cohesive energies of 22 transition metals missed by 0.4 eV per atom on average, and a compound carries its elements' errors in proportion.", "A label such as Ba1 counts that element's sites, in the structure's order.", "The formation energy is relative to bcc Ba, hcp Ru and O₂ molecules.", "Our list of phases has no other structure of this formula, so none was compared.", "The gap in r²SCAN is typically 20 to 30% too narrow, by our tests."], "values": {"formation_energy_eV_per_atom": -1.433, "energy_above_hull_meV_per_atom": 126, "cohesive_energy_eV_per_atom": 4.65, "band_gap_eV": 1.2, "gap_is_direct": false, "least_direct_gap_eV": 1.29, "density_g_per_cm3": 4.56, "volume_Å3_per_atom": 16.55, "magnetic_order": "none", "dimensions_of_bonding": 3, "is_polar": false, "nearest_neighbours_Å": {"Ru–O": 1.76, "Ba–O": 2.69}, "neighbours": {"Ba1": "12 O (6 at 2.74 and 6 at 2.93 Å) [distorted BaO₁₂ icosahedron]", "Ba2": "9 O (3 at 2.69, 3 at 2.80 and 3 at 2.85 Å)", "Ru": "5 O (3 at 1.76 and 2 at 1.80 Å) [RuO₅ trigonal bipyramid]", "O1": "1 Ru at 1.76 Å and 2 Ba at 2.80 Å", "O2": "1 Ru at 1.76 Å and 2 Ba at 2.85 and 2.93 Å", "O3": "1 Ru at 1.80 Å and 2 Ba at 2.69 and 2.74 Å"}, "shortest_distances_of_other_pairs_Å": {"Ba–Ru": 3.74}, "lowest_mixture_of_other_formulas": [{"formula": "Ba3Ru2O9", "space_group": "R-3c", "share_of_atoms": 0.5, "formation_energy_eV_per_atom": -2.036, "structure_is_from": "Alexandria"}, {"formula": "BaRu2O6", "space_group": "P-31m", "share_of_atoms": 0.321, "formation_energy_eV_per_atom": -1.666, "structure_is_by_analogy": true}, {"formula": "O2", "space_group": "C2/m", "share_of_atoms": 0.179, "formation_energy_eV_per_atom": -0.028, "structure_is_from": "the Materials Project"}], "energy_above_that_mixture_meV_per_atom": 126}, "structure": {"cell": {"a": 9.617, "c": 26.03}, "sites": [["Ba", "6b", 0, 0, 0], ["Ba", "12c", 0, 0, 0.1633], ["Ru", "18e", 0.355, 0, 0.25], ["O", "18e", 0.1723, 0, 0.25], ["O", "36f", 0.0036, 0.4444, 0.3092], ["O", "36f", 0.0843, 0.2016, 0.9173]], "relaxed_in": "r²SCAN", "before_relaxation": {"source": "a calculated one from the Materials Project", "space_group": "R-3c", "cell": {"a": 9.621, "c": 26.245}, "sites": [["Ba", "6b", 0, 0, 0], ["Ba", "12c", 0, 0, 0.1637], ["Ru", "18e", 0.3539, 0, 0.25], ["O", "18e", 0.1709, 0, 0.25], ["O", "36f", 0.0036, 0.4429, 0.3091], ["O", "36f", 0.0851, 0.2023, 0.9173]]}}, "notes_on_the_results": {"notes": ["Through its 12 O, Ba1 shares faces with 2 Ba, edges with 6 Ru, and corners with 6 Ba. Through its 9 O, Ba2 shares faces with 2 Ba, edges with 3 Ru, and corners with 3 Ba and 3 Ru. Through its 5 O, Ru shares edges with 4 Ba, and corners with 2 Ba.", "The relaxed crystal is itself among the listed phases, one from the Materials Project, and the Materials Project or the COD lists a sample in its space group. But such lists sometimes leave out a sample's hydrogen, and with so much oxygen that one may really be a hydrate or a hydroxide, so this crystal needn't have been made.", "No moments survive from a start with parallel spins.", "The band gap is indirect, from a point near k = (0.34, 0.33, 0) to Γ. The least direct gap lies at a point near k = (0.28, 0.33, 0.11). Here k is in the reciprocal axes of the conventional cell."]}, "run_times": {"relaxation_and_ground_state": ["The learned potential PET-MAD, first guess at the structure, which DFT may not use (42 atoms): 18 s on 4 vCPUs (Intel Xeon).", "r²SCAN single point, 2 runs (42 atoms): 12 s (16 k-points, spin-polarised) and 14 s (4×4×4 k-mesh) on 16 vCPUs (AMD EPYC).", "r²SCAN relaxation (42 atoms, 16 k-points, 8 steps): 15 s on 16 vCPUs (AMD EPYC).", "r²SCAN single point with band energies, 3 runs (42 atoms, 16 k-points): from 11 s (bands at 12 k-points) to 19 s (bands at 27 k-points) on 16 vCPUs (AMD EPYC), summing to 41 s.", "Together these used 23 vCPU-minutes."]}}